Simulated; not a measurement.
{"formula": "C21H14F2O2", "space_group": "P-1", "property": "refractive index and optical absorption", "method": {"name": "r²SCAN+rVV10 by independent particles, moved to HSE06's gap, without excitons, local fields, phonons or spin–orbit coupling", "program": "dft", "known_error": "In our tests on three crystals of molecules or rare-gas atoms the refractive index was 6 to 9% too high, partly because their relaxed cells are denser than the measured ones."}, "notes": ["Local fields, which are strong in a molecule or a molecular ion, would lower the index most along its bonds, and can halve the birefringence, though they hardly changed a carbonate's.", "The onsets rest on HSE06's gap, which is too narrow in such crystals, and leave out excitons, which lower a real edge and so take back much of that error, or reverse it. In our two tests, that gap lay 0.3 and 0.4 eV above the measured edge of absorption.", "Coordinates of k are in the reciprocal axes of the conventional cell.", "The remaining notes are on the crystal's structure and ground state.", "In a crystal of molecules, the gap in r²SCAN+rVV10 was typically 35 to 45% narrower than by G₀W₀ in our tests."], "values": {"refractive_index_at_long_wavelengths": 1.86, "electronic_permittivity": 3.48, "refractive_index_at_589_nm": 1.97, "refractive_index_at_589_nm_by_polarisation": {"at 47° from c": 1.65, "at 51° from a": 1.88, "at 43° from c": 2.33}, "birefringence_at_long_wavelengths": 0.52, "birefringence_at_589_nm": 0.685, "abbe_number": 8.4, "onset_of_direct_absorption_at_1_per_μm_eV": 3.15, "onset_above_band_gap_eV": 0.06, "onset_of_direct_absorption_at_10_per_μm_eV": 3.18, "direct_absorption_at_589_nm_per_μm": 0, "efficiency_of_an_ideal_solar_cell_0.5_μm_thick_by_direct_absorption_percent": 3.0}, "structure": {"cell": {"a": 7.828, "b": 9.775, "c": 10.845, "alpha": 99.67, "beta": 99.16, "gamma": 107.73}, "sites": [["C", "2i", 0.0042, -0.0007, 0.2425], ["C", "2i", 0.0179, 0.4467, 0.3309], ["C", "2i", 0.0003, 0.659, 0.5972], ["C", "2i", 0.056, 0.8653, 0.9176], ["C", "2i", 0.0597, 0.1192, 0.1854], ["C", "2i", 0.0777, 0.8773, 0.4253], ["C", "2i", 0.1347, 0.9932, 0.3547], ["C", "2i", 0.139, 0.5455, 0.7426], ["C", "2i", 0.1712, 0.1069, 0.8077], ["C", "2i", 0.1741, 0.7567, 0.5979], ["C", "2i", 0.2023, 0.8647, 0.52], ["C", "2i", 0.2279, 0.9732, 0.9644], ["C", "2i", 0.2883, 0.094, 0.9119], ["C", "2i", 0.298, 0.6188, 0.1177], ["C", "2i", 0.3135, 0.6427, 0.7475], ["C", "2i", 0.3301, 0.7483, 0.6757], ["C", "2i", 0.3561, 0.4977, 0.0989], ["C", "2i", 0.359, 0.7215, 0.235], ["C", "2i", 0.4663, 0.4217, 0.6817], ["C", "2i", 0.4748, 0.6998, 0.3354], ["C", "2i", 0.4772, 0.4801, 0.1989], ["H", "2i", 0.0136, 0.7737, 0.963], ["H", "2i", 0.0634, 0.1973, 0.6006], ["H", "2i", 0.1223, 0.3327, 0.4587], ["H", "2i", 0.1509, 0.523, 0.3302], ["H", "2i", 0.1962, 0.2001, 0.2236], ["H", "2i", 0.2189, 0.2013, 0.7667], ["H", "2i", 0.2062, 0.6337, 0.039], ["H", "2i", 0.3422, 0.9418, 0.5384], ["H", "2i", 0.3131, 0.4186, 0.0075], ["H", "2i", 0.3163, 0.8174, 0.248], ["H", "2i", 0.3773, 0.4397, 0.6034], ["H", "2i", 0.4233, 0.1755, 0.9525], ["H", "2i", 0.4666, 0.8225, 0.6788], ["H", "2i", 0.4773, 0.2222, 0.5721], ["O", "2i", 0.2911, 0.0862, 0.3882], ["O", "2i", 0.4672, 0.6404, 0.8275], ["F", "2i", 0.1239, 0.4425, 0.8124], ["F", "2i", 0.3399, 0.9611, 0.0666]], "relaxed_in": "r²SCAN+rVV10", "starting_structure": "a measured one from the Crystallography Open Database"}, "ground_state": {"method": "r²SCAN+rVV10", "program": "dft", "energy_above_hull_meV_per_atom": 255, "magnetic_order": "none"}, "notes_on_the_results": {"notes": ["Every transition is moved up by 0.71 eV, which makes the least direct gap 3.15 eV, as in HSE06. The band gap in HSE06 is 3.09 eV, and without phonons nothing is absorbed between the two.", "The transition across r²SCAN+rVV10's least direct gap, at the zone-boundary point k = (0.5, 0, 0), is forbidden or nearly so: its Kane energy 2|p|²/m is under 0.01 eV. The first transition at that point whose mean Kane energy is 1 eV or more lies 0.17 eV higher. But absorption is strong just above that gap, so the transition across the least direct gap doesn't describe the edge.", "Some polarisation reaches 1 per μm at 3.15 eV, and at 3.64 eV all of them do, a spread of 0.49 eV. The first polarisation lies at 35° from b and the last at 49° from b, 83° apart.", "Up to 10 eV, the mean ε₂, smoothed by 0.1 eV, has peaks of 3.3 at 3.3 eV, 3.9 at 3.8 eV, 4.4 at 5.9 eV and 1.2 at 7.6 eV.", "Sunlight (AM1.5G) offers 1.4 mA/cm² above the band gap of 3.09 eV, of which a film 500 nm thick on a mirror, with no reflection at its front, absorbs 1.2 by direct transitions. With only the radiative loss of a perfect absorber with that gap, a film's efficiency would be 3.0%.", "The remaining notes are on the crystal's structure and ground state.", "Its volume ends 8% smaller than in the measured structure from which it began. The calculation leaves out thermal and zero-point expansion."]}, "run_times": {"this_property": ["HSE06 single point with band energies (78 atoms, 12 k-points, bands at 6 k-points): 50 s on 32 vCPUs (Intel Xeon).", "r²SCAN+rVV10 single point with independent-particle optics (78 atoms, 36 k-points, 310 bands, k·p interpolation between the k-points): 59 s on 16 vCPUs (AMD EPYC).", "r²SCAN+rVV10 single point with independent-particle optics (78 atoms, 36 k-points, 1 k-point for the optics, 100 empty bands): 43 s on 16 vCPUs (AMD EPYC).", "Together these used 54 vCPU-minutes."]}}